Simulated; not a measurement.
{"formula": "Mg7Si4O14(OH)2", "space_group": "C2", "property": "the elastic constants, and the bulk, shear and Young's moduli, in a hybrid", "method": {"name": "small strains in a hybrid, starting from the crystal as relaxed in PBE0", "program": "dft", "run_in": "PBE0", "as_run": ["The DFT code strained the relaxed crystal in PBE0. Its stresses are corrected for a coarse k-mesh by runs of r²SCAN."], "by_quantity": ["elastic constant C₁₁, elastic constant C₁₂, elastic constant C₁₃, elastic constant C₃₃, elastic constant C₄₄, elastic constant C₆₆: PBE0; in the model cell's axes, which needn't be the real crystal's"], "in_general": "The crystal is strained slightly along each independent direction, in the hybrid that relaxed it and its own magnetic order. Each cell's atoms are relaxed on a coarse k-mesh, and r²SCAN's change of stress on a fine one corrects for that, except in a magnetic or correlated insulator, or where a strain nearly closes r²SCAN's gap. The moduli are Hill's means at 0 K. The DFT code relaxes the crystal and each strained cell's atoms, and gives the stresses. Our own scripts combine them and fit the constants.", "caveats": ["Real hydrous wadsleyite has its Mg vacancies mostly on one site, at random, with H on the O beside them. This is an ordered model of it."]}, "notes": ["The DFT code strained the relaxed crystal in PBE0. Its stresses are corrected for a coarse k-mesh by runs of r²SCAN."], "structure": {"cell": {"a": 10.205, "b": 11.601, "c": 5.667, "beta": 126.41}, "sites": [["Mg", "2a", 0, 0, 0], ["Mg", "2a", 0, 0.2696, 0], ["Mg", "2b", 0, -0.0084, 0.5], ["Mg", "4c", 0.2208, 0.6346, 0.9798], ["Mg", "4c", 0.2269, 0.3787, -0.0527], ["H", "4c", 0.0667, 0.1682, 0.4104], ["Si", "4c", 0.1375, 0.5059, 0.3819], ["Si", "4c", 0.1345, 0.7613, 0.3892], ["O", "4c", 0.011, 0.4012, 0.2514], ["O", "4c", 0.0051, 0.8689, 0.2539], ["O", "4c", 0.0186, 0.1287, 0.7685], ["O", "4c", 0.0355, 0.6332, 0.2882], ["O", "4c", 0.2489, 0.5076, 0.2597], ["O", "4c", 0.2511, 0.5091, 0.7429], ["O", "4c", 0.2412, 0.7546, 0.2644], ["O", "4c", 0.2477, 0.7603, 0.7495]], "relaxed_in": "PBE0", "starting_structure": "a guess, made by putting two H in place of one Mg in eight in wadsleyite from the Crystallography Open Database"}, "values": {"bulk_modulus_in_GPa": 143, "shear_modulus_in_GPa": 93, "Young's_modulus_in_GPa": 230}, "notes_on_the_results": {"notes": ["Elastic constants in GPa (atoms relaxed under strains of about 1%, x along a and y in the plane of a and b): C₁₁ = 260, C₁₂ = 65.9, C₁₃ = 87.6, C₂₂ = 297, C₂₃ = 72.6, C₃₃ = 286, C₄₄ = 89.8, C₅₅ = 91.4, C₆₆ = 85.1, C₁₅ = −25.6, C₂₅ = 13.4, C₃₅ = −13.6, C₄₆ = 3.4.", "A polycrystal, by Hill's mean: bulk modulus 143 GPa, shear modulus 93.1 GPa, Young's modulus 230 GPa, Poisson's ratio 0.23.", "Held at PBE0's lattice and not its own, and with its atoms relaxed, r²SCAN gives a bulk modulus of 146 GPa and a shear modulus of 95.8 GPa."]}, "run_times": {"this_calculation": ["r²SCAN relaxation in a fixed cell for the elastic constants, 9 runs (29 atoms, 72 k-points): from 18 s to 1.7 min (both of those: 5 steps) on 16 vCPUs, summing to 5.7 min.", "PBE0 relaxation in a fixed cell for the elastic constants, 8 runs (29 atoms, 12 k-points): from 15 s (3 steps) to 69 s (4 steps) on 16 vCPUs, summing to 4.8 min.", "r²SCAN single point for the elastic constants, 8 runs (29 atoms, 12 k-points): 10 to 13 s each on 4 vCPUs (Intel Xeon), summing to 89 s.", "r²SCAN single point for the elastic constants, 8 runs (29 atoms, 72 k-points): 7 to 30 s each on 16 vCPUs, summing to 2.1 min.", "Together these used 3.5 vCPU-hours."]}}